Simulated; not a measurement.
{"series": "Cl at the O vacancy of amorphous InGaZnO₄ in a stack of amorphous Al₂O₃ on amorphous InGaZnO₄, by its depth at interface 1, amorphous InGaZnO₄ under amorphous Al₂O₃", "what_changes": "its depth, and with it the local bonds and strain, which differ from site to site", "about": "These values are gathered from the members' own records, and the series may have further members that aren't given here. A pair of members is compared in the methods that have both. The methods disagree on it if two put it in opposite orders, each by more than any stated margin, and it's otherwise too close to tell if one is within that margin. Signs are counted likewise. A percentage is null where the mean size is within the margin. Agreement between methods doesn't show that they're right.", "quantities": [{"quantity": "the binding energy against the free atoms or radicals, in eV, with the Fermi level at mid-gap in amorphous InGaZnO₄", "methods_and_checks": ["Plane-wave PAW DFT, with waves that fade out about a cutoff of 510 eV and end at 561, the one k-point (¼, ¼, ¼) and 0.01 eV of Gaussian smearing. The meta-GGA r²SCAN and the screened hybrid HSE06 each relaxed all the atoms, at a fixed lattice. The learned potential PET-MAD proposed the forms. Each defect is in its lowest held charge, and a group such as OH is whole unless a note says otherwise. A layer's band edges are calculated apart, in the same functional on a k-mesh, and lined up by the potential at its inner atoms. They are the bulk material's, and lack a thin layer's confinement, though a monolayer's are those of the lone sheet. A crystal's have r²SCAN's shift from spin–orbit coupling, which nothing else has, and a glass's lie in the tails of its bands. Against 10 measured activation energies of H₂'s reaction with dangling bonds and of the H's loss, with zero-point terms, HSE06 was 0.35 eV off on average (16% of their size). That missed our marks, but beat predicting no change between like cases. The others' mean misses were: HISS 0.36 eV (17%), r²SCAN 0.39 eV (18%). At the Si and Ge of a channel, its barriers counted from H₂ in the gas were on average 0.33 eV too low (21%), and its energies to free an H atom 0.48 eV too high (18%). Some of the measured barriers count from H₂ dissolved in the oxide, which could move that first error by 0.1 eV (6%) either way. Those are all in Si, SiGe, SiC or SiO₂, and no other material's, passivant's or step's energy was checked. r²SCAN's anharmonic X–H stretches were on average 2.6% from 12 measured ones, some of them on free surfaces. That failed our check, as it did no better between like cases than predicting no change. Against 10 measured levels of dangling bonds at Si and SiC under SiO₂, HSE06 was 0.58 eV off on average (28% of the gap). That failed our check, as it did no better between like cases than predicting no change. On Si its +1/0 levels were on average 0.31 eV too low (28%), and its 0/−1 levels 0.13 eV too high (12%). On SiC those of a C adatom over a second-layer C, which may not be the measured centre, were 2.01 eV too high (62%). Against 46 measured levels of main-group defects in bulk crystals, placed in the middle of such stacks' channels, HSE06 gave a value for 43, and was 0.13 eV off on average (7% of the gap). That missed our marks, but beat predicting no change between like cases. Against 24 measured levels of transition metals placed likewise, HSE06 was 0.18 eV off on average (13% of the gap). That passed our check. Against 9 measured levels in insulators, which are less surely assigned, HSE06 gave a value for 7, and was 0.54 eV off on average (8% of the insulator's calculated gap), mostly too low. That missed our marks, but beat predicting no change between like cases. Against 36 measured valence offsets at insulators, HSE06 was 0.73 eV off on average (36% of their size), mostly too low. That missed our marks, but beat predicting no change between like cases. HSE06's isotropic hyperfine couplings were a median of 22% from 9 measured ones. That missed our marks, but beat predicting no change between like cases. For amorphous Al₂O₃ on amorphous InGaZnO₄, the HSE06 barrier for holes from amorphous InGaZnO₄ into amorphous Al₂O₃, as a mean over its interfaces, is 1.21 eV (127%) under one laboratory's measurement, and has the opposite sign, so which side's band edge is the higher is probably wrong here."], "members": [{"member": "at a depth of 0.2 Å (O216, which was bonded to one Al, one Ga and one Zn)", "note": "At mid-gap HSE06 has the charge +2 when bare, and +1 with the passivant. Bare: In r²SCAN charge +2 lies 0.15 eV lower, by its relaxation alone, once the defect has moved to a site nearby, which isn't counted here.", "HSE06": 1.59, "HISS": 1.6, "r²SCAN": 2.21}, {"member": "at a depth of 1.5 Å (O117, which was bonded to two In and one Ga)", "note": "At mid-gap HSE06 has the charge +2 when bare, and +1 with the passivant. Bare: In r²SCAN charge +2 lies 1.20 eV lower, by its relaxation alone, once the defect has moved to a site nearby, which isn't counted here. ", "HSE06": 2.19, "HISS": 2.44, "r²SCAN": 2.72}, {"member": "at a depth of 2.4 Å (O74, which was bonded to two Ga and one Zn)", "note": "At mid-gap HSE06 has the charge +2 when bare, and +1 with the passivant. Bare: In r²SCAN charge +2 lies 0.78 eV lower, by its relaxation alone, once the defect has moved to a site nearby, which isn't counted here.", "HSE06": 2.24, "HISS": 2.35, "r²SCAN": 2.81}, {"member": "at a depth of 6.4 Å (O75, which was bonded to two In and two Zn)", "note": "At mid-gap HSE06 has the charge +2 when bare, and +1 with the passivant. Bare: In HSE06's charge +2 every held start rebonded, so that the defect left the site at which it was made, or spread into the glass. A level to a charge that stayed includes that rearrangement, which needn't be undone when the carrier returns. With the passivant: In HSE06 these atoms have left their sites in the clean stack, by up to 1.9 Å: in charge +3, +2 and +1, Cl271. The energies and levels of such a charge include that rearrangement. With the passivant: In HSE06's charge +3, +2 and +1 the stack has rebonded well beyond the defect, and an atom over 5 Å away has moved by over 1 Å. Its energy and levels include that rearrangement."}]}, {"quantity": "the energy that passivation takes up, in eV, with atoms exchanged with their elements and the Fermi level at mid-gap in amorphous InGaZnO₄", "methods_and_checks": ["Plane-wave PAW DFT, with waves that fade out about a cutoff of 510 eV and end at 561, the one k-point (¼, ¼, ¼) and 0.01 eV of Gaussian smearing. The meta-GGA r²SCAN and the screened hybrid HSE06 each relaxed all the atoms, at a fixed lattice. The learned potential PET-MAD proposed the forms. Each defect is in its lowest held charge, and a group such as OH is whole unless a note says otherwise. A layer's band edges are calculated apart, in the same functional on a k-mesh, and lined up by the potential at its inner atoms. They are the bulk material's, and lack a thin layer's confinement, though a monolayer's are those of the lone sheet. A crystal's have r²SCAN's shift from spin–orbit coupling, which nothing else has, and a glass's lie in the tails of its bands. Against 10 measured activation energies of H₂'s reaction with dangling bonds and of the H's loss, with zero-point terms, HSE06 was 0.35 eV off on average (16% of their size). That missed our marks, but beat predicting no change between like cases. The others' mean misses were: HISS 0.36 eV (17%), r²SCAN 0.39 eV (18%). At the Si and Ge of a channel, its barriers counted from H₂ in the gas were on average 0.33 eV too low (21%), and its energies to free an H atom 0.48 eV too high (18%). Some of the measured barriers count from H₂ dissolved in the oxide, which could move that first error by 0.1 eV (6%) either way. Those are all in Si, SiGe, SiC or SiO₂, and no other material's, passivant's or step's energy was checked. r²SCAN's anharmonic X–H stretches were on average 2.6% from 12 measured ones, some of them on free surfaces. That failed our check, as it did no better between like cases than predicting no change. Against 10 measured levels of dangling bonds at Si and SiC under SiO₂, HSE06 was 0.58 eV off on average (28% of the gap). That failed our check, as it did no better between like cases than predicting no change. On Si its +1/0 levels were on average 0.31 eV too low (28%), and its 0/−1 levels 0.13 eV too high (12%). On SiC those of a C adatom over a second-layer C, which may not be the measured centre, were 2.01 eV too high (62%). Against 46 measured levels of main-group defects in bulk crystals, placed in the middle of such stacks' channels, HSE06 gave a value for 43, and was 0.13 eV off on average (7% of the gap). That missed our marks, but beat predicting no change between like cases. Against 24 measured levels of transition metals placed likewise, HSE06 was 0.18 eV off on average (13% of the gap). That passed our check. Against 9 measured levels in insulators, which are less surely assigned, HSE06 gave a value for 7, and was 0.54 eV off on average (8% of the insulator's calculated gap), mostly too low. That missed our marks, but beat predicting no change between like cases. Against 36 measured valence offsets at insulators, HSE06 was 0.73 eV off on average (36% of their size), mostly too low. That missed our marks, but beat predicting no change between like cases. HSE06's isotropic hyperfine couplings were a median of 22% from 9 measured ones. That missed our marks, but beat predicting no change between like cases. For amorphous Al₂O₃ on amorphous InGaZnO₄, the HSE06 barrier for holes from amorphous InGaZnO₄ into amorphous Al₂O₃, as a mean over its interfaces, is 1.21 eV (127%) under one laboratory's measurement, and has the opposite sign, so which side's band edge is the higher is probably wrong here."], "members": [{"member": "at a depth of 0.2 Å (O216, which was bonded to one Al, one Ga and one Zn)", "note": "At mid-gap HSE06 has the charge +2 when bare, and +1 with the passivant. Bare: In r²SCAN charge +2 lies 0.15 eV lower, by its relaxation alone, once the defect has moved to a site nearby, which isn't counted here.", "HSE06": -0.28, "HISS": -0.39, "r²SCAN": -0.91}, {"member": "at a depth of 1.5 Å (O117, which was bonded to two In and one Ga)", "note": "At mid-gap HSE06 has the charge +2 when bare, and +1 with the passivant. Bare: In r²SCAN charge +2 lies 1.20 eV lower, by its relaxation alone, once the defect has moved to a site nearby, which isn't counted here. ", "HSE06": -0.88, "HISS": -1.24, "r²SCAN": -1.43}, {"member": "at a depth of 2.4 Å (O74, which was bonded to two Ga and one Zn)", "note": "At mid-gap HSE06 has the charge +2 when bare, and +1 with the passivant. Bare: In r²SCAN charge +2 lies 0.78 eV lower, by its relaxation alone, once the defect has moved to a site nearby, which isn't counted here.", "r²SCAN": -1.51}, {"member": "at a depth of 6.4 Å (O75, which was bonded to two In and two Zn)", "note": "At mid-gap HSE06 has the charge +2 when bare, and +1 with the passivant. Bare: In HSE06's charge +2 every held start rebonded, so that the defect left the site at which it was made, or spread into the glass. A level to a charge that stayed includes that rearrangement, which needn't be undone when the carrier returns. With the passivant: In HSE06 these atoms have left their sites in the clean stack, by up to 1.9 Å: in charge +3, +2 and +1, Cl271. The energies and levels of such a charge include that rearrangement. With the passivant: In HSE06's charge +3, +2 and +1 the stack has rebonded well beyond the defect, and an atom over 5 Å away has moved by over 1 Å. Its energy and levels include that rearrangement.", "HISS": 0.04}]}]}